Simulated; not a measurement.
{"material": "amorphous SiO₂/largely crystalline HfO₂ with an oxide layer of 75% Tm and 25% In", "family": "dipole layers between amorphous silica and largely crystalline hafnia", "design": {"dopant": "Tm", "codopant": "In", "share": 25}, "added_cations_1e14_per_cm2": {"In": 1.81, "Tm": 5.44}, "method": "Learned potentials made this structure. NEP89 quenched the two films, and PET-MAD relaxed them, and then, with every mass set to 25 u, melted the middle of the stack at 5000 K, held it at 3200 K for 4.5 ps, cooled it to 1400 K in 9 ps and then to 100 K, and relaxed it. r²SCAN in our DFT code at 500 eV (PAW, Γ point, dipole correction) then relaxed it for up to 12 steps, towards 0.12 eV/Å. Atoms tagged 0 stayed where the potentials put them, and those tagged 2 moved as one body. The undoped stacks' and crystalline oxides' values were calculated beforehand in our DFT code, with the same PAW files. A threshold shift is the vacuum step of a blank, which is the same stack with a layer of HfO₂, less this stack's. The learned potential is poor for open 4f shells, so it melted Lu in place of Tm, and only the DFT relaxation tells the two apart. There Tm is trivalent, with its 4f electrons held in the core, so their levels are left out of the gap.", "check_against_measurements": "This method missed its check: for six elements, differences between mean shifts were 0.32 V off, where 0.25 was allowed and predicting no change gives 0.44. That supports a large change's direction, and not its size. The other quantities are unchecked. No measured shift was compared for In. No measured shift was compared for Tm.", "limits": "There is no silicon channel, gate metal or fixed charge, and the layer was put at the interface by hand. The potentials have no explicit long-range electrostatics. PET-MAD's energies favour large dipoles more than r²SCAN's do, so it probably exaggerates differences between layers. The slab's free faces can set its gap. The melt's height is fixed by an assumed volume for each oxide, which the added thickness mostly repeats.", "note": "This is one small glass. Its step scatters from glass to glass by 0.6 to 1.2 V, depending on the layer, so only the mean of many is a prediction. A state's shares are as our DFT code divides it among the atoms, and another division would give other shares.", "caution": "Some of these results are doubtful; see the notes after them.", "zero_of_the_shifts": "The blank only adds HfO₂ to HfO₂, which should shift nothing, yet its vacuum step lies 0.26 ± 0.05 V from that of the stack with no layer, for an unknown cause. So the zero of these shifts is unsure by about that much, and those from the blank were mostly more negative than the measured ones. This layer's mean shift is negative from the blank and positive from the stack with no layer, so the calculation doesn't show which way it moves a threshold.", "threshold_shift_of_all_cells_V": {"mean": -0.171, "standard_error": 0.075, "cells": 128, "mean_from_the_stack_with_no_layer": 0.094}, "r2SCAN": {"vacuum_step_hafnia_less_silica_eV": -2.823, "slab_gap_eV": 2.929, "highest_filled_state_shares": {"Si": 0.03, "O": 0.96, "Hf": 0.0, "Tm": 0.01, "In": 0.0}, "lowest_empty_state_shares": {"Si": 0.03, "O": 0.54, "Hf": 0.12, "Tm": 0.01, "In": 0.29}, "threshold_shift_V": 1.404, "largest_force_left_eV_per_angstrom": 0.096, "dopants": {"In": {"effective_coordination_number": 4.6, "oxygen_bond_angstrom": 2.125, "share_of_its_oxygens_on_Si": 0.56, "share_of_its_oxygens_on_Hf": 0.56}, "Tm": {"effective_coordination_number": 4.65, "oxygen_bond_angstrom": 2.166, "share_of_its_oxygens_on_Si": 0.78, "share_of_its_oxygens_on_Hf": 0.22}}, "Si_O_Si_bridges": 37, "oxygens_on_one_Si": 22, "O_O_bonds": 0}, "structure_from_the_learned_potentials": {"cell_angstrom": [10.5, 10.5, 29.0], "elements": "Si O O Si Si Si Si O O Si Si O Si O O O O O O Si O O Si O O O O Si O Si O Si O O O O O O Si O O O Si O Si O Si Si O Si O Si Si O O Si O O O O O O O Si O Si O O O O O O O O O Hf Hf Hf O O O Hf O Hf O Hf O Hf Hf Hf O O O Hf O O Hf Hf O O Hf Hf O O O Hf O O Hf O O Hf O O O O O Hf Hf O O Hf O O Hf O O Hf Hf O O O O O O O O O O O Hf O O O O O O O Tm Tm Tm O Tm O Tm Tm O O O O In O O In", "tags": "00011000001101010111011001100101111101110100111110001101111001001010101012121222221222212211211211212121112211121121212211221222211121121121112211111111111111111111", "positions_angstrom": [[0.76, 0.581, 5.829], [4.452, 4.374, 7.995], [8.65, 3.185, 6.718], [5.218, 3.354, 13.307], [9.462, 3.867, 10.438], [4.683, 7.5, 6.528], [5.706, 1.906, 5.922], [0.191, 9.733, 6.536], [2.17, 0.05, 5.177], [8.631, 1.666, 6.129], [8.306, 8.463, 11.756], [9.556, 5.392, 17.097], [9.533, 9.768, 7.678], [1.794, 4.04, 13.542], [4.379, 6.017, 5.916], [9.672, 8.06, 10.898], [1.183, 1.844, 6.754], [0.404, 4.156, 11.219], [8.356, 4.789, 11.239], [6.688, 1.274, 15.201], [5.341, 3.475, 5.657], [5.542, 9.999, 9.221], [8.806, 6.853, 16.927], [3.704, 10.429, 7.432], [3.813, 7.754, 7.884], [4.958, 9.696, 11.912], [1.793, 8.21, 9.718], [9.352, 4.511, 7.322], [2.787, 3.875, 6.018], [2.058, 9.163, 14.927], [4.206, 8.718, 5.538], [2.609, 3.797, 14.934], [8.512, 9.809, 12.568], [2.353, 5.017, 15.991], [5.639, 1.666, 16.436], [10.296, 9.835, 9.087], [7.197, 1.58, 5.379], [5.245, 7.246, 14.951], [3.218, 4.397, 9.065], [0.941, 9.952, 11.46], [8.646, 0.603, 7.372], [3.764, 3.873, 10.478], [1.56, 3.396, 6.966], [2.054, 3.38, 8.511], [3.168, 7.448, 9.334], [4.618, 2.3, 12.228], [0.448, 8.983, 10.314], [3.57, 2.337, 10.993], [4.485, 7.712, 10.321], [7.62, 7.162, 7.677], [9.89, 1.242, 5.136], [4.726, 0.668, 8.462], [5.469, 9.072, 10.557], [3.381, 10.173, 14.998], [8.622, 8.436, 7.674], [1.021, 3.206, 12.382], [7.077, 6.553, 9.052], [3.936, 1.41, 9.708], [9.797, 7.665, 17.96], [9.582, 4.357, 8.918], [0.354, 4.46, 6.687], [7.674, 7.181, 12.597], [4.675, 0.869, 5.202], [4.265, 4.461, 6.371], [8.938, 2.413, 10.846], [3.661, 10.243, 5.806], [2.727, 5.893, 9.337], [8.454, 5.859, 7.093], [0.722, 9.876, 14.542], [5.608, 1.663, 7.539], [7.002, 8.517, 10.708], [6.298, 7.531, 6.79], [1.888, 6.745, 18.203], [6.597, 1.611, 23.862], [7.572, 8.562, 20.026], [5.159, 1.61, 22.336], [6.192, 1.576, 18.509], [10.415, 5.105, 22.332], [6.272, 10.358, 22.049], [9.042, 5.104, 23.8], [3.746, 6.865, 21.857], [10.409, 1.609, 22.333], [10.056, 3.143, 18.123], [5.157, 8.611, 22.342], [3.744, 10.363, 21.854], [7.745, 10.358, 23.434], [9.004, 3.349, 21.849], [3.426, 6.794, 19.71], [7.747, 6.857, 23.434], [7.748, 3.354, 23.432], [2.396, 8.7, 19.733], [2.33, 5.066, 19.925], [3.786, 8.615, 23.814], [0.938, 4.937, 18.284], [7.628, 5.156, 19.788], [8.998, 6.859, 21.849], [3.516, 10.416, 19.751], [8.781, 10.319, 19.728], [1.345, 8.61, 23.861], [10.18, 5.179, 19.968], [2.495, 6.859, 23.438], [8.746, 3.366, 19.711], [6.28, 3.358, 22.041], [10.144, 1.63, 20.239], [2.262, 0.219, 17.963], [3.498, 3.395, 19.77], [1.031, 3.357, 22.041], [6.603, 5.105, 23.862], [0.892, 1.636, 18.653], [6.398, 2.398, 13.971], [4.876, 3.369, 18.313], [2.496, 3.357, 23.435], [4.932, 1.547, 20.156], [10.16, 8.586, 20.214], [1.024, 6.859, 22.048], [4.896, 8.604, 20.17], [1.022, 10.36, 22.048], [8.811, 6.941, 19.783], [2.492, 10.36, 23.438], [9.038, 8.609, 23.804], [7.465, 6.99, 18.004], [6.134, 8.642, 18.577], [3.788, 1.61, 23.81], [3.753, 3.356, 21.853], [6.146, 5.032, 18.308], [6.272, 6.86, 22.05], [1.351, 5.107, 23.861], [10.409, 8.61, 22.334], [5.164, 5.107, 22.337], [4.196, 3.852, 14.45], [2.778, 7.925, 14.179], [7.315, 10.288, 18.226], [8.994, 10.36, 21.847], [4.85, 5.196, 20.148], [2.368, 1.604, 20.092], [6.598, 8.608, 23.864], [10.329, 2.378, 13.122], [7.673, 1.596, 19.958], [1.345, 1.613, 23.863], [2.081, 3.277, 18.224], [1.031, 8.778, 18.238], [6.057, 4.595, 12.684], [3.791, 5.108, 23.806], [9.038, 1.604, 23.807], [4.812, 10.3, 18.164], [4.748, 6.903, 18.072], [2.312, 2.368, 15.608], [8.452, 7.382, 15.514], [3.428, 6.845, 15.996], [8.218, 3.186, 12.79], [10.313, 0.245, 12.932], [8.508, 4.514, 14.358], [7.069, 6.165, 14.47], [10.238, 10.423, 18.292], [6.728, 6.06, 10.979], [4.893, 9.083, 13.894], [7.402, 3.258, 18.13], [2.09, 2.178, 11.642], [8.182, 1.711, 15.636], [6.335, 10.306, 14.755], [3.614, 1.058, 16.448], [6.64, 5.045, 16.396], [1.932, 8.515, 16.451], [8.434, 3.705, 16.232]]}, "structure_after_r2SCAN": {"cell_angstrom": [10.5, 10.5, 29.0], "elements": "Si O O Si Si Si Si O O Si Si O Si O O O O O O Si O O Si O O O O Si O Si O Si O O O O O O Si O O O Si O Si O Si Si O Si O Si Si O O Si O O O O O O O Si O Si O O O O O O O O O Hf Hf Hf O O O Hf O Hf O Hf O Hf Hf Hf O O O Hf O O Hf Hf O O Hf Hf O O O Hf O O Hf O O Hf O O O O O Hf Hf O O Hf O O Hf O O Hf Hf O O O O O O O O O O O Hf O O O O O O O Tm Tm Tm O Tm O Tm Tm O O O O In O O In", "tags": "00011000001101010111011001100101111101110100111110001101111001001010101012121222221222212211211211212121112211121121212211221222211121121121112211111111111111111111", "positions_angstrom": [[0.76, 0.581, 5.829], [4.452, 4.374, 7.995], [8.65, 3.185, 6.718], [5.462, 3.384, 13.29], [9.65, 3.93, 10.454], [4.683, 7.5, 6.528], [5.706, 1.906, 5.922], [0.191, 9.733, 6.536], [2.17, 0.05, 5.177], [8.631, 1.666, 6.129], [8.42, 8.583, 11.692], [10.231, 5.57, 17.023], [9.533, 9.768, 7.678], [2.016, 4.048, 13.626], [4.379, 6.017, 5.916], [9.784, 8.103, 10.902], [1.183, 1.844, 6.754], [0.622, 4.155, 11.234], [8.615, 4.905, 11.295], [7.125, 1.419, 15.178], [5.341, 3.475, 5.657], [5.593, 10.0, 9.163], [9.504, 7.038, 16.852], [3.704, 10.429, 7.432], [3.813, 7.754, 7.884], [5.205, 9.773, 11.88], [1.846, 8.221, 9.689], [9.352, 4.511, 7.322], [2.787, 3.875, 6.018], [2.59, 9.314, 14.816], [4.206, 8.718, 5.538], [2.887, 3.824, 14.983], [8.66, 9.911, 12.526], [2.672, 5.099, 16.022], [6.165, 1.898, 16.443], [10.311, 9.859, 9.079], [7.197, 1.58, 5.379], [5.749, 7.359, 15.037], [3.228, 4.394, 9.07], [1.063, 10.008, 11.392], [8.646, 0.603, 7.372], [3.798, 3.867, 10.478], [1.56, 3.396, 6.966], [2.054, 3.38, 8.511], [3.227, 7.456, 9.347], [4.82, 2.374, 12.208], [0.536, 9.028, 10.269], [3.709, 2.342, 11.02], [4.546, 7.781, 10.325], [7.62, 7.162, 7.677], [9.89, 1.242, 5.136], [4.726, 0.668, 8.462], [5.584, 9.096, 10.501], [3.872, 10.38, 14.806], [8.622, 8.436, 7.674], [1.232, 3.232, 12.432], [7.086, 6.548, 9.054], [3.993, 1.391, 9.744], [10.518, 7.864, 17.858], [9.582, 4.357, 8.918], [0.354, 4.46, 6.687], [7.767, 7.358, 12.605], [4.675, 0.869, 5.202], [4.265, 4.461, 6.371], [9.114, 2.492, 10.904], [3.661, 10.243, 5.806], [2.788, 5.901, 9.392], [8.454, 5.859, 7.093], [1.196, 9.903, 14.433], [5.608, 1.663, 7.539], [7.145, 8.574, 10.62], [6.298, 7.531, 6.79], [2.67, 6.948, 18.081], [7.37, 1.831, 23.802], [8.342, 8.766, 19.946], [5.932, 1.83, 22.276], [6.912, 1.788, 18.467], [11.187, 5.325, 22.272], [7.044, 10.578, 21.99], [9.815, 5.324, 23.74], [4.518, 7.085, 21.797], [11.182, 1.829, 22.273], [10.815, 3.344, 18.031], [5.929, 8.831, 22.282], [4.516, 10.583, 21.794], [8.517, 10.578, 23.374], [9.776, 3.569, 21.789], [4.173, 7.002, 19.66], [8.52, 7.077, 23.375], [8.52, 3.574, 23.372], [3.147, 8.879, 19.693], [3.074, 5.292, 19.838], [4.559, 8.835, 23.754], [1.695, 5.125, 18.128], [8.38, 5.349, 19.752], [9.77, 7.079, 21.79], [4.266, 10.599, 19.7], [9.508, 10.534, 19.663], [2.118, 8.83, 23.801], [10.929, 5.394, 19.895], [3.267, 7.079, 23.379], [9.521, 3.576, 19.637], [7.053, 3.578, 21.981], [10.919, 1.874, 20.17], [2.991, 0.358, 17.937], [4.228, 3.608, 19.734], [1.804, 3.577, 21.981], [7.376, 5.325, 23.802], [1.652, 1.84, 18.562], [6.655, 2.41, 13.91], [5.64, 3.595, 18.338], [3.269, 3.577, 23.376], [5.689, 1.729, 20.111], [10.933, 8.774, 20.139], [1.796, 7.079, 21.988], [5.669, 8.823, 20.133], [1.794, 10.58, 21.988], [9.579, 7.124, 19.71], [3.265, 10.58, 23.378], [9.811, 8.829, 23.745], [8.2, 7.166, 17.966], [6.872, 8.843, 18.518], [4.56, 1.83, 23.751], [4.525, 3.576, 21.793], [6.872, 5.266, 18.304], [7.045, 7.08, 21.991], [2.123, 5.327, 23.802], [11.181, 8.83, 22.274], [5.936, 5.327, 22.278], [4.465, 3.859, 14.48], [3.342, 8.044, 14.141], [8.047, 10.512, 18.176], [9.766, 10.58, 21.788], [5.597, 5.42, 20.134], [3.12, 1.793, 20.025], [7.371, 8.828, 23.804], [10.55, 2.418, 13.185], [8.425, 1.81, 19.909], [2.118, 1.833, 23.803], [2.846, 3.485, 18.205], [1.744, 8.975, 18.213], [6.319, 4.629, 12.719], [4.564, 5.328, 23.746], [9.81, 1.824, 23.747], [5.544, 10.461, 18.117], [5.496, 7.092, 18.062], [2.66, 2.428, 15.769], [9.04, 7.52, 15.451], [3.896, 6.96, 15.959], [8.484, 3.251, 12.825], [10.535, 0.269, 12.95], [8.974, 4.663, 14.288], [7.565, 6.307, 14.5], [10.964, 10.63, 18.246], [6.921, 6.085, 11.003], [5.433, 9.146, 13.845], [8.157, 3.439, 18.072], [2.275, 2.15, 11.761], [8.635, 1.909, 15.44], [6.764, 10.41, 14.893], [4.198, 1.162, 16.338], [7.259, 5.192, 16.392], [2.546, 8.743, 16.376], [9.065, 3.87, 16.152]]}, "notes_on_the_results": {"known_limit": "Where our DFT code holds a lanthanide's 4f shell in the core, it uses pslibrary's PAW files with an added f projector. That projector was set by agreement with VASP, so a repeat in VASP isn't wholly independent. "}, "run_times": ["melt and quench of 2 cells with the learned potential PET-MAD, 64 runs (164 atoms): 2,062 to 6,628 s each on 4 vCPUs (AMD EPYC, Intel Xeon).", "r²SCAN relaxation in our DFT code, 128 runs (164 atoms): 166 to 1,168 s each on 16 vCPUs (AMD EPYC, Intel Xeon).", "HSE06 single point in our DFT code, 4 runs (164 atoms): 522 to 1,091 s each on 16 vCPUs (AMD EPYC, Intel Xeon)."]}